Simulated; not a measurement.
{"formula": "PdSiSeS2", "space_group": "C2/m", "property": "relaxed structure and formation energy", "method": {"name": "r²SCAN+rVV10", "program": "dft", "known_error": "On crystals of molecules or chains in our tests, it missed measured formation enthalpies by 0.07 eV per atom and volumes by 3% on average. Its competing phases and elements may have used one too. Put on one zero, their energies agreed within 0.13 meV per atom in nine of ten, but about one magnetic run in fifty ended in another state."}, "notes": ["A learned potential took the relaxation's first steps, and DFT finished it. No distortion of lower symmetry was looked for, except any that an order of spins or orbitals brings, so the crystal may be unstable against one.", "The hull is built from a list of measured and predicted phases of these elements, in the same method. Most of those were relaxed by a learned potential and then loosely by DFT, which in a few left the potential's cell as it was.", "In our tests the cohesive energies of 22 transition metals missed by 0.4 eV per atom on average, and a compound carries its elements' errors in proportion.", "A label such as S1 counts that element's sites, in the structure's order.", "Our list of phases has no other structure of this formula, so none was compared.", "The gap in r²SCAN+rVV10 is typically 20 to 30% too narrow, by our tests."], "structure": {"cell": {"a": 14.176, "b": 3.437, "c": 9.338, "beta": 107.19}, "sites": [["Pd", "4i", 0.1136, 0, 0.484], ["Si", "4i", 0.4137, 0, 0.1939], ["Se", "4i", 0.4177, 0, 0.7092], ["S", "4i", 0.1267, 0, 0.953], ["S", "4i", 0.3258, 0, 0.3427]], "relaxed_in": "r²SCAN+rVV10", "before_relaxation": {"source": "a calculated one from the Open Quantum Materials Database", "space_group": "C2/m", "cell": {"a": 15.171, "b": 3.467, "c": 9.578, "beta": 107.59}, "sites": [["Pd", "4i", 0.1069, 0, 0.4821], ["Si", "4i", 0.4133, 0, 0.2017], ["Se", "4i", 0.4267, 0, 0.7084], ["S", "4i", 0.1261, 0, 0.9427], ["S", "4i", 0.3322, 0, 0.3493]]}}, "values": {"formation_energy_eV_per_atom": -0.567, "energy_above_hull_meV_per_atom": 36, "cohesive_energy_eV_per_atom": 4.19, "band_gap_eV": 1.27, "gap_is_direct": false, "least_direct_gap_eV": 1.53, "density_g_per_cm3": 4.24, "volume_Å3_per_atom": 21.73, "magnetic_order": "none", "dimensions_of_bonding": 1, "is_polar": false, "nearest_neighbours_Å": {"Si–S": 2.12, "Si–Se": 2.29, "Pd–S": 2.34}, "neighbours": {"Pd": "2 S at 2.34 Å and 2 Se at 2.44 Å [PdS₂Se₂ square, angles 87 to 94°]", "Si": "3 S (1 at 2.12 and 2 at 2.17 Å) and 1 Se at 2.29 Å [SiS₃Se tetrahedron, angles 105 to 119°]", "Se": "1 Si at 2.29 Å and 2 Pd at 2.44 Å", "S1": "2 Si at 2.17 Å (105° apart)", "S2": "1 Si at 2.12 Å and 2 Pd at 2.34 Å"}, "shortest_distances_of_other_pairs_Å": {"Pd–Pd": 3.32, "Si–Si": 3.44, "Pd–Si": 3.58}, "lowest_mixture_of_other_formulas": [{"formula": "SiS2", "space_group": "P2_1/c", "share_of_atoms": 0.6, "formation_energy_eV_per_atom": -0.753, "structure_is_from": "the Materials Project"}, {"formula": "PdSe", "space_group": "P4_2/m", "share_of_atoms": 0.4, "formation_energy_eV_per_atom": -0.378, "structure_is_from": "the Materials Project"}], "energy_above_that_mixture_meV_per_atom": 36}, "notes_on_the_results": {"notes": ["Through its 2 Se and 2 S, Pd shares edges with 2 Pd, and corners with 4 Si. Through its 1 Se and 3 S, Si shares corners with 4 Pd and 2 Si (Si–S–Si 105°).", "The strongest bonds, judged by their lengths, form chains, and the shortest contact between those is Pd–S at 3.62 Å.", "The formation energy is relative to fcc Pd (ferromagnetic in r²SCAN+rVV10, unlike the real metal; the moments lower that metal by about 10 meV per Pd atom), diamond Si, trigonal Se and orthorhombic S₈.", "The SiS₂ in the mixture lies 7 meV per atom below a measured form, which is in space group Ibam (COD 1010272).", "No moments survive from a start with parallel spins.", "The band gap is indirect, from the zone-boundary point k = (0, 0, 0.5) to a point near k = (0.07, 0.23, 0.49). The least direct gap lies at a point near k = (0.05, 0.21, −0.5). Here k is in the reciprocal axes of the conventional cell."]}, "run_times": {"relaxation_and_ground_state": ["The learned potential PET-MAD, first guess at the structure, which DFT may not use (10 atoms): 15 s on 4 vCPUs (AMD EPYC).", "r²SCAN+rVV10 single point (10 atoms, 60 k-points, spin-polarised): 9 s on 4 vCPUs (AMD EPYC).", "r²SCAN+rVV10 relaxation, 2 runs (10 atoms): 9 s (225 k-points, 2 steps) and 13 s (60 k-points, 9 steps) on 16 vCPUs (AMD EPYC).", "r²SCAN+rVV10 single point with band energies, 2 runs (10 atoms, 60 k-points): 8 s (bands at 61 k-points) and 9 s (bands at 104 k-points) on 16 vCPUs (AMD EPYC).", "r²SCAN+rVV10 single point with band energies (10 atoms, 60 k-points, bands at 45 k-points): 9 s on 4 vCPUs (AMD EPYC).", "Together these used 13 vCPU-minutes."]}}